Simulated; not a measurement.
{"what": "The least recoil energy that knocks F off a surface, as in sputtering and in the ion step of plasma atomic layer etching", "surface": "bare cubic TaN(100), then modified (added F: 8 in the cell, or 10.4 per nm²)", "kick": "It's given to the F atom, along the outward normal.", "series": "Other records change the material, its ending, the modifier, its coverage, the kicked atoms or the angle.", "method": "Born–Oppenheimer molecular dynamics in plane-wave PAW DFT, with r²SCAN in VASP, a cutoff of 400 eV and no dipole correction. It has a shifted 2×2 mesh, Gaussian smearing of 0.2 eV, whose free energy it follows, and the PAW files F, N and Ta_pv.", "search": "The kicked atoms are given one common velocity, and the rest start still, at 0 K. Velocity Verlet moves them on VASP's forces, with no thermostat and a time step that keeps each move under about 0.1 Å. As bonds stretch, the electrons are solved again from spin-polarised starts, and a lower state is taken. A trial near the threshold then goes back to about where that state became the lower. The energy that it still gains is added to the outward motion of the kicked atoms and their ligands. A trial ends once the leading atom has turned back, or has come clear, with whatever it carries, by 2.5 Å more than the covalent radii's sum and at least 4 Å, or by 0.8 Å less once it's over the whole slab and pulled by under 0.2 eV/Å. One that does neither in 1.6 ps or 700 steps, or that nears the slab's next image, counts as not leaving. One that is clear counts as leaving if it has energy to spare. That is its kinetic energy along the normal, less the binding that remains and the numerical drift of the total energy, of which a hot molecule, or one with atoms that weren't kicked, is charged only its rise's share. The binding comes from the slab and the fragment calculated apart, each neutral and as it stands. Kicks are tried until one that takes it off and one that doesn't lie within 6%. That assumes that a stronger kick never does less, which can fail where the atom runs into others or can take them with it. Where that seemed likely, a weaker kick was tried too.", "limits": "This is one site and one direction, and counts only the first flight. What leaves is taken to be neutral, and the electrons stay in their lowest state that was found. Their total spin is free to change, which a real flight may be too quick for, and would then cost more. There are no vibrations, which would spread the threshold, and no spin–orbit coupling, which would lower it for a heavy open-shell atom. It isn't the ion energy at which sputtering begins, since an ion passes on only part of its energy, and that has to be turned outwards.", "check_against_measurements": "Three thresholds in r²SCAN were checked against electron-beam damage. A threshold's largest part is the energy to free an atom, which was checked by 24 elements' cohesive energies, without zero-point or spin–orbit terms. In r²SCAN those are a mean of 0.36 eV (6%) off, and the differences between elements 0.51 eV (25%), of which 94% have the right sign. The three thresholds meet the marks that were set beforehand, and those differences miss theirs, of 20%. Neither check has a surface of this sort, so it's unchecked.", "slab": "Ta₃₂F₈N₃₂, over 77 Å². The slab was cut from the bulk crystal, with 4 atomic layers. The lowest 2 are held at the bulk's places. The modified layer is the lowest, in r²SCAN+rVV10 in our DFT code, of those that learned potentials proposed after 14,550 trial structures. A plasma leaves a layer that is less ordered, and often thicker. A search found a rearranged form of the unmodified surface that r²SCAN+rVV10 puts 0.93 eV a cell lower, which wasn't used. Its lattice is r²SCAN+rVV10's, from our DFT code. Its free atoms were relaxed in r²SCAN in VASP, to a largest force of 0.03 eV/Å.", "threshold_in_r²SCAN": {"eV": 5.96, "between_eV": [5.804, 6.123], "found": "where the spare energy vanishes, by interpolation", "the_F_leaves_just_above_it_as": "F", "ratio_to_the_frozen_removal_energy": 1.01}, "doubts": ["Some of these results are doubtful; see the notes after them."], "the_kicked_atoms": {"about": "In r²SCAN, before the kick. Bonds are judged by distance, up to 1.25 times the covalent radii's sum, but none is counted between a compound's cations, and only one for an H on a non-metal. Bader's charges scatter by about 0.1 e between like atoms.", "kicked_mass_Da": 19.0, "depth_of_the_F_under_the_highest_atom_Å": 0.0, "bonds_to_the_rest_Å": {"F–Ta": [1.87]}, "Bader_charges_e": {"the_kicked_F": -0.6, "mean_of_the_atoms_that_hold_it": {"Ta": 2.37}}, "the_slab's_moment_μB": 3.56}, "frozen_removal_energy": {"about": "The energy to take the kicked atoms far away with every atom frozen, theirs and the slab's, as single points on the r²SCAN structure. The slab and the free atoms are each neutral, and each the lowest that a few starting spins led to. The other methods start from r²SCAN's electronic states, and only rVV10 has long-range dispersion. Nothing relaxes, so it's more than a desorption energy.", "eV": {"r²SCAN": 5.9, "r²SCAN+rVV10": 6.01, "PBEsol": 6.12, "RPBE": 5.52}, "the_methods": "agree that it costs energy", "spread_eV": 0.6, "spread_%_of_r²SCAN's": 10.1, "moments_in_r²SCAN_μB": {"free F": 1, "the slab that is left": 0.03}}, "trials_in_r²SCAN": [{"kick_eV": 5.804, "outcome": "F comes clear, but would fall back", "after_fs": 79, "steps_calculated": 35, "highest_rise_Å": 2.66, "kinetic_energy_along_the_normal_eV": 0.33, "binding_that_remains_eV": 0.61, "spare_eV": -0.19, "drift_of_the_total_energy_%_of_the_kick": -1.6}, {"kick_eV": 6.123, "outcome": "F leaves", "after_fs": 65, "steps_calculated": 31, "highest_rise_Å": 2.65, "kinetic_energy_along_the_normal_eV": 0.68, "binding_that_remains_eV": 0.56, "spare_eV": 0.19, "drift_of_the_total_energy_%_of_the_kick": -1.1}, {"kick_eV": 8.61, "outcome": "F leaves", "after_fs": 39, "steps_calculated": 30, "highest_rise_Å": 2.68, "kinetic_energy_along_the_normal_eV": 3.22, "binding_that_remains_eV": 0.57, "spare_eV": 2.65, "drift_of_the_total_energy_%_of_the_kick": 0.0}], "the_slowest_flight_that_left": {"about": "In r²SCAN, after the kick of 6.123 eV. The rise, the kinetic energy and the pull are along the normal, for the centre of mass of the kicked atoms with any ligands that hung on them, less any that have broken away. Their moment is that within the PAW spheres, which hold only part of it.", "columns": ["fs", "rise_Å", "kinetic_energy_eV", "the_cell's_potential_energy_eV", "pull_back_eV_per_Å", "moment_μB"], "rows": [[7.21, 0.53, 4.36, 1.75, 4.34, 0.0], [16.39, 1.06, 2.39, 3.62, 3.04, 0.01], [28.96, 1.58, 1.29, 4.69, 1.26, 0.34], [42.3, 2.02, 0.9, 5.04, 0.56, 0.5], [59.14, 2.5, 0.72, 5.26, 0.27, 0.57]], "hardest_pull_eV_per_Å": 4.34, "at_a_rise_of_Å": 0.53, "as_F_comes_clear": {"angle_from_the_normal_deg": 5, "kinetic_energy_of_its_sideways_motion_eV": 0.01, "kinetic_energy_of_the_slab_eV": 0.14, "largest_move_of_an_atom_of_the_slab_Å": 0.28}}, "least_energy_of_a_particle_that_could_give_the_kick": {"about": "By the kinematics of one elastic head-on collision, from the r²SCAN threshold. They hold only for one direct hit from behind the atom, as by an electron that has crossed a thin foil, and aren't thresholds for a plasma's ions.", "an_ion_eV": {"He": 10.4, "Ne": 5.97, "Ar": 6.83, "Kr": 9.9, "Xe": 13.5}, "an_electron_keV": 49.3}, "tests_of_the_method": {"The frozen removal energy in r²SCAN on a shifted 4×4 mesh": {"eV": 5.88, "difference_eV": -0.02, "difference_%": -0.4}}, "structure": {"about": "In Å, with atoms counted from 0.", "cell": [[8.774, 0.0, 0.0], [0.0, 8.774, 0.0], [0.0, 0.0, 22.5]], "symbols": ["Ta", "Ta", "Ta", "Ta", "Ta", "Ta", "Ta", "Ta", "N", "N", "N", "N", "N", "N", "N", "N", "Ta", "Ta", "Ta", "Ta", "Ta", "Ta", "Ta", "Ta", "N", "N", "N", "N", "N", "N", "N", "N", "Ta", "Ta", "Ta", "Ta", "Ta", "Ta", "Ta", "Ta", "N", "N", "N", "N", "N", "N", "N", "N", "Ta", "Ta", "Ta", "Ta", "Ta", "Ta", "Ta", "Ta", "N", "N", "N", "N", "N", "N", "N", "N", "F", "F", "F", "F", "F", "F", "F", "F"], "positions": [[2.194, 4.387, 2.0], [4.387, 6.581, 2.0], [2.194, 0.0, 2.0], [4.387, 2.194, 2.0], [6.581, 4.387, 2.0], [0.0, 6.581, 2.0], [6.581, 0.0, 2.0], [0.0, 2.194, 2.0], [4.387, 4.387, 2.0], [6.581, 6.581, 2.0], [4.387, 0.0, 2.0], [6.581, 2.194, 2.0], [0.0, 4.387, 2.0], [2.194, 6.581, 2.0], [0.0, 0.0, 2.0], [2.194, 2.194, 2.0], [4.387, 4.387, 4.194], [6.581, 6.581, 4.194], [4.387, 0.0, 4.194], [6.581, 2.194, 4.194], [0.0, 4.387, 4.194], [2.194, 6.581, 4.194], [0.0, 0.0, 4.194], [2.194, 2.194, 4.194], [6.581, 4.387, 4.194], [0.0, 6.581, 4.194], [6.581, 0.0, 4.194], [0.0, 2.194, 4.194], [2.194, 4.387, 4.194], [4.387, 6.581, 4.194], [2.194, 0.0, 4.194], [4.387, 2.194, 4.194], [6.453, 4.26, 6.389], [0.103, 6.684, 6.375], [6.493, -0.088, 6.49], [0.135, 2.328, 6.356], [2.106, 4.299, 6.49], [4.522, 6.715, 6.356], [2.066, -0.128, 6.389], [4.49, 2.296, 6.375], [-0.129, 4.497, 6.441], [2.32, 6.477, 6.466], [-0.104, 0.126, 6.466], [2.303, 2.065, 6.441], [4.283, 4.513, 6.466], [6.69, 6.452, 6.441], [4.259, 0.109, 6.441], [6.707, 2.089, 6.466], [0.099, 4.388, 8.656], [2.174, 6.505, 8.687], [-0.075, -0.02, 8.687], [2.195, 2.292, 8.656], [4.312, 4.367, 8.687], [6.582, 6.679, 8.656], [4.486, 0.001, 8.657], [6.561, 2.118, 8.687], [2.205, 4.399, 8.781], [4.39, 6.583, 8.544], [2.17, -0.023, 8.495], [4.394, 2.2, 8.593], [6.558, 4.364, 8.495], [0.007, 6.587, 8.593], [6.592, 0.011, 8.781], [0.003, 2.196, 8.544], [4.441, 4.44, 10.548], [6.634, 2.247, 10.548], [2.195, 2.125, 10.521], [8.706, 4.388, 10.521], [2.246, 6.635, 10.548], [4.319, 0.0, 10.521], [6.582, 6.512, 10.521], [0.054, 0.052, 10.548]], "held_atoms": [0, 1, 2, 3, 4, 5, 6, 7, 8, 9, 10, 11, 12, 13, 14, 15, 16, 17, 18, 19, 20, 21, 22, 23, 24, 25, 26, 27, 28, 29, 30, 31], "kicked_atoms": [64], "direction_of_the_kick": [0, 0, 1], "moves_of_over_0.2_Å_by_the_end_of_the_trial_at_6.123_eV": {"N 44": [0.01, -0.02, 0.27], "F 64": [-0.11, -0.06, 2.65]}}, "notes_on_the_results": {"doubts": ["r²SCAN gives this metal's slab magnetic moments, which the real one probably lacks."]}, "run_times": ["r²SCAN relaxation in VASP (72 atoms): 2,178 s on 32 vCPUs (Intel Xeon).", "single point in VASP (r²SCAN), 7 runs (71 to 72 atoms): 453 to 1,921 s each on 32 vCPUs (AMD EPYC, Intel Xeon).", "single points of a free atom or molecule in VASP, in several spin states (r²SCAN) (1 atoms): 45 s on 16 vCPUs (AMD EPYC).", "a leg of a r²SCAN trajectory in VASP, 10 runs (72 atoms): 3,740 to 11,661 s each on 32 vCPUs (AMD EPYC, Intel Xeon).", "single points in VASP (r²SCAN, r²SCAN+rVV10, PBEsol, RPBE), 2 runs (71 to 72 atoms): 676 to 967 s each on 32 vCPUs (AMD EPYC).", "single points of a free atom or molecule in VASP, in several spin states (r²SCAN, r²SCAN+rVV10, PBEsol, RPBE) (1 atoms): 59 s on 16 vCPUs (AMD EPYC).", "r²SCAN single point in VASP, with Bader's charges by critic2 (72 atoms): 639 s on 32 vCPUs (Intel Xeon)."]}